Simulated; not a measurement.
{"formula": "Nd2O2S", "space_group": "P-3m1", "property": "Seebeck coefficient against doping and temperature", "of": {"carriers": "holes"}, "method": {"name": "Boltzmann equation at a constant relaxation time, on r²SCAN's bands with spin–orbit coupling", "program": "VASP 6.6.1 and BoltzTraP2 26.3.1", "known_error": "In our only tests with gaps over 1 eV in r²SCAN, on three oxides and TiCoSb, whose gaps reach 2.2 eV, it fell short of all 14 measured coefficients, typically by a third."}, "notes": ["The bands are VASP's, with its own PAW files, since our DFT code can't give spin–orbit coupling with the PAW files that we made to hold 4f in the core. So their gap without the coupling can differ from the ground state's.", "BoltzTraP2 interpolated the bands from 128 k-points that symmetry leaves distinct, and misses further points near the edges by about 1 meV.", "Each mass is that of one parabolic band with as many holes and the same conductivity or Seebeck coefficient.", "The values without an axis are for grains of all orientations side by side.", "While one sign of carrier conducts, the coefficient depends on how the relaxation time changes with energy, and not on its length. The second set of values has scattering in proportion to the density of states, which in doped crystals missed measurements by more, nearly always falling short, and sometimes had the wrong sign.", "Doping only moves the Fermi level in the static crystal's bands, which is crude at 10²¹ per cm³. Phonon drag and polarons are left out, and whether the crystal can be so doped or so heated isn't calculated.", "The remaining notes are on the crystal's structure and ground state.", "Nd is calculated as trivalent, with its 4f electrons held in the core, so their moment and levels are left out. Its PAW file is pslibrary's, regenerated with an added f projector that was set by agreement with VASP.", "The gap in r²SCAN is usually too narrow, but the 4f levels that are left out, above all Pr's and Tb's, can really lie inside a wide gap, and make the real one narrower still."], "caution": "Some of these results are doubtful; see the notes after them.", "values": {"net_doping_per_cm3": [1e+18, 1e+19, 1e+20, 1e+21], "seebeck_coefficient_microvolt_per_K": {"300 K": [561, 366, 190, 70], "600 K": [679, 481, 289, 122], "900 K": [738, 540, 344, 163]}, "seebeck_coefficient_with_scattering_by_density_of_states_microvolt_per_K": {"300 K": [479, 285, 117, 36], "600 K": [593, 396, 208, 70], "900 K": [659, 461, 268, 102]}, "seebeck_coefficient_by_axis_microvolt_per_K": {"a": {"300 K": [563, 368, 192, 72], "600 K": [681, 484, 291, 123], "900 K": [739, 541, 345, 162]}, "c": {"300 K": [546, 351, 174, 47], "600 K": [653, 456, 263, 106], "900 K": [729, 532, 338, 176]}}, "conductivity_over_relaxation_time_1e18_per_ohm_m_s": {"300 K": [0.02, 0.2, 1.9, 18], "600 K": [0.018, 0.18, 1.8, 16], "900 K": [0.017, 0.16, 1.6, 15]}, "conductivity_over_relaxation_time_by_axis_1e18_per_ohm_m_s": {"a": {"300 K": [0.027, 0.27, 2.6, 24], "600 K": [0.025, 0.25, 2.5, 23], "900 K": [0.023, 0.23, 2.2, 21]}, "c": {"300 K": [0.0071, 0.07, 0.65, 4.3], "600 K": [0.0054, 0.054, 0.52, 3.8], "900 K": [0.0044, 0.044, 0.43, 3.6]}}, "fermi_level_below_the_valence_band_top_eV": {"300 K": [-0.1, -0.04, 0.04, 0.17], "600 K": [-0.27, -0.15, -0.02, 0.15], "900 K": [-0.46, -0.28, -0.1, 0.12]}, "conductivity_mass_in_electron_masses": {"300 K": [1.4, 1.4, 1.5, 1.6], "600 K": [1.5, 1.5, 1.6, 1.7], "900 K": [1.7, 1.7, 1.7, 1.9]}, "seebeck_mass_in_electron_masses": {"300 K": [1.7, 1.7, 1.9, 2.4], "600 K": [2.1, 2.1, 2.2, 2.3], "900 K": [2.2, 2.2, 2.2, 2.3]}, "highest_power_factor_over_relaxation_time_1e10_W_per_m_K2_s": {"300 K": 9.8, "600 K": 25, "900 K": 40}, "doping_at_that_power_factor_per_cm3": {"300 K": 5e+20, "600 K": 7e+20, "900 K": 1e+21}, "seebeck_coefficient_at_that_power_factor_microvolt_per_K": {"300 K": 99, "600 K": 144, "900 K": 163}, "with_a_coefficient_of_at_least_100_microvolt_per_K": {"highest_power_factor_over_relaxation_time_1e10_W_per_m_K2_s": {"300 K": 9.8}, "doping_at_that_power_factor_per_cm3": {"300 K": 5e+20}, "seebeck_coefficient_at_that_power_factor_microvolt_per_K": {"300 K": 101}}, "gap_of_these_bands_eV": 3.16}, "structure": {"cell": {"a": 3.971, "c": 6.836}, "sites": [["Nd", "2d", "1/3", "2/3", 0.2808], ["O", "2d", "1/3", "2/3", 0.629], ["S", "1a", 0, 0, 0]], "relaxed_in": "r²SCAN", "starting_structure": "a measured one from the Crystallography Open Database"}, "ground_state": {"method": "r²SCAN", "program": "our DFT code", "energy_above_hull_meV_per_atom": 0, "magnetic_order_without_4f_moments": "none"}, "notes_on_the_results": {"notes": ["The bands have a gap of 3.16 eV, against a gap of 3.22 eV without spin–orbit coupling. The 4f electrons of Nd are held in the core. That leaves out their moments, which would scatter the carriers, and their levels, which may lie in the gap and trap them.", "Within 0.3 eV of their top, the valence bands have maxima at A (one valley) and at A (one valley, 0.11 eV lower). Valleys with a barrier of under 15 meV between them count as one.", "The highest power factor is sought among the dopings of 10¹⁷ to 10²¹ per cm³ that give the coefficient the carriers' own sign, and leave the Fermi level within 0.5 eV of the gap. At 900 K it is still rising at one of those limits. At 300 K its coefficient is under 100 μV/K in size, so the carriers' own conduction of heat would leave a poor thermoelectric."]}, "run_times": {"this_property": ["VASP, r²SCAN single point, 2 runs (5 atoms): 28 s (75 k-points, light settings) and 53 s (243 k-points) on 4 vCPUs.", "VASP, r²SCAN single point with band energies (5 atoms, 144 k-points, bands at 89 k-points): 63 s on 4 vCPUs (Intel Xeon).", "VASP, r²SCAN+SOC single point with band energies, 3 runs (5 atoms, 144 k-points): from 2.0 min (bands at 18 k-points) to 3.9 min (bands at 54 k-points) on 16 vCPUs, summing to 9.4 min.", "BoltzTraP2, band interpolation and Boltzmann transport (5 atoms, 4 bands, 128 irreducible k-points): 5 s on 4 vCPUs (Intel Xeon).", "BoltzTraP2, band interpolation and search for valleys (5 atoms, 4 bands, 128 irreducible k-points): 3 s on 4 vCPUs (Intel Xeon).", "Together these used 2.7 vCPU-hours."]}}